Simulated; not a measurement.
{"formula": "SrMg2Ag4Zn", "space_group": "R-3m", "property": "Bader charges", "method": {"name": "r²SCAN, with Bader's analysis of the density", "program": "our DFT code", "known_error": "In our tests on over 100 crystals, our DFT code's and VASP's mean charges of an element differed by 0.01 e in the median, and by about 0.3 e at most, in perchlorates, where our DFT code's match a calculation with all the electrons."}, "notes": ["Sites are numbered by element in the order of the structure's list, and are given only where an element's atoms differ by 0.05 e or more.", "A Bader charge is not an oxidation state: in a salt it's usually smaller, and in an alloy it also counts how the atoms share the space.", "Our own script averages the atoms' charges, and gives any maximum of the density on a bond between two like atoms of a non-metal or metalloid to those atoms.", "Electrons between the atoms, as in an electride, count as an atom's unless the density has a maximum there."], "structure": {"cell": {"a": 4.622, "c": 27.744}, "sites": [["Sr", "3a", 0, 0, 0], ["Mg", "6c", 0, 0, 0.2343], ["Ag", "6c", 0, 0, 0.132], ["Ag", "6c", 0, 0, 0.407], ["Zn", "3b", 0, 0, 0.5]], "relaxed_in": "r²SCAN", "starting_structure": "a calculated one from the Alexandria database"}, "values": {"mean_charges_e": {"Sr": 1.39, "Mg": 1.46, "Ag": -1.11, "Zn": 0.12}, "charges_of_unlike_sites_e": {"Ag1": -0.83, "Ag2": -1.39}, "mean_basin_volumes_Å3": {"Sr": 21.5, "Mg": 7.8, "Ag": 29.7, "Zn": 15.1}}, "ground_state": {"method": "r²SCAN", "program": "our DFT code", "energy_above_hull_meV_per_atom": 96, "magnetic_order": "none"}, "run_times": {"this_property": ["Our DFT code, r²SCAN single point with Bader charges (8 atoms, 578 k-points): 29 s on 4 vCPUs (Intel Xeon)."]}}